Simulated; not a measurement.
{"material": "amorphous In₁₇Sb₉S₇₄", "family": "infrared chalcogenide glasses", "design": {"base": "S", "second": "In", "second_percent": 17, "third": "Sb", "third_percent": 9, "fourth": null, "fourth_percent": 0}, "nominal_atomic_percent": {"In": 17.0, "S": 74.0, "Sb": 9.0}, "method": "A learned potential (a NEP) made 4 melts of about 100 atoms at 1400 K. The DFT code then cooled them on r²SCAN+rVV10's own forces, from 1200 to 300 K at 14 K/ps under 0.3 GPa, at Γ, with large-core PAW datasets, a cutoff of 300 eV, a smearing of 0.15 eV, steps of 7 fs and a loose convergence of the electrons. It then relaxed the atoms and the volume at 0 K, with its usual datasets. The load was chosen to bring six trial glasses near their measured densities when a learned potential cooled them. So fast a quench leaves more disorder than a real glass has, and the composition may really crystallise or unmix. The DFT code calculated the cells in r²SCAN+rVV10 at Γ, without spin. A cell counts as relaxed if no force is over 0.15 eV/Å. A learned potential proposes how the ions follow a strain or a field, and directions in which it slides are pinned. That can leave one cell's modulus a fifth too high. The moduli are Voigt's averages, an upper bound. Neighbours are counted within 0.4 Å of the sum of their covalent radii but not across four-membered rings, and their means are over the atoms. The mean bond length averages each kind of bond's median. The formation energy is from the elements' crystals, in the same build and at the same cutoff but on their own k-meshes, with no correction. The electrons' responses are plain r²SCAN's. ε∞ and the Born charges are by perturbation theory, on a shifted 2×2×2 mesh. The spectrum is the DFT code's, of independent electrons on a 2×2×2 mesh, with the empty bands raised by HSE06's shift. Tauc's line is fitted where α is 100,000 to 400,000 per cm. The index is at 1550 nm, from that spectrum alone. The index leaves out the defects' absorption, below the Tauc gap or under 0.25 eV in r²SCAN. From that cut up to the foot of the range of Tauc's fit, or to 0.2 eV above the cut if that is higher, ε₂ is capped by a curve of Tauc's form, (1 − cut/E)², which is scaled to meet the spectrum there, so that ε₂ falls to zero with no step. That shape is a choice. The index's standard error holds the cut and the cap still. A nearly gapless cell's index can be a fifth from the others'. In plain r²SCAN the mean gap of the cells is 1.66 eV at Γ, but 1.58 eV on the spectrum's mesh, so a gap at Γ can overstate a cell's band gap.", "check_against_measurements": "None of these values has been checked against measurements.", "density_g_per_cm3": {"mean": 3.366, "standard_error": 0.024, "cells": 4}, "youngs_modulus_gpa": null, "refractive_index": {"mean": 2.355, "standard_error": 0.018, "cells": 4}, "static_dielectric_constant": {"mean": 11.712, "standard_error": 0.715, "cells": 4}, "tauc_gap_ev": {"mean": 2.098, "standard_error": 0.065, "cells": 4}, "mean_coordination": {"mean": 2.785, "standard_error": 0.024, "cells": 4}, "mean_bond_length_angstrom": {"mean": 2.401, "standard_error": 0.005, "cells": 4}, "formation_energy_ev_per_atom": {"mean": -0.266, "standard_error": 0.005, "cells": 4}, "reuss_lower_bound_on_youngs_modulus_gpa": null, "neighbours": {"In": {"S": {"number": 4.456, "median_distance_angstrom": 2.525}}, "S": {"In": {"number": 1.024, "median_distance_angstrom": 2.525}, "S": {"number": 0.946, "median_distance_angstrom": 2.062}, "Sb": {"number": 0.385, "median_distance_angstrom": 2.487}}, "Sb": {"S": {"number": 3.167, "median_distance_angstrom": 2.487}}}, "spectrum": {"note": "Near and below the gap it includes the defect states that so fast a quench leaves. There one cell's transition can dominate, and so coarse a mesh can exaggerate it.", "photon_energy_ev": [1.1, 1.6, 2.1, 2.6, 3.1, 3.6, 4.1, 4.6, 5.1], "epsilon_2": [0.0, 0.0, 0.045, 1.087, 2.826, 4.721, 6.08, 6.745, 7.029]}, "each_cells_hse06_gap_between_levels_at_gamma_ev": [2.056, 2.252, 2.508, 2.182], "hse06_shift_of_the_spectrum_ev": 0.605, "each_cells_refractive_index": [2.366, 2.328, 2.326, 2.4], "notes_on_the_results": {"why_null": "Values of youngs_modulus_gpa and reuss_lower_bound_on_youngs_modulus_gpa that aren't known to be sound are left out.", "remarks": ["HSE06's highest filled and lowest empty levels at Γ may be a defect's.", "HSE06's shift is how much further apart it puts the six levels on each side of the gap, on average, than r²SCAN does.", "Tauc's line is fitted to the cells' mean r²SCAN spectrum of independent electrons, raised by HSE06's shift, where α is 100,000 to 400,000 cm⁻¹.", "The cells that have a spectrum have a mean density of 3.366 g/cm³.", "The index depends on the place and the shape of its cut. With a linear ramp from 0.2 eV below the cut to 0.2 eV above it, in place of the cap, it would be 2.358."]}, "run_times": ["melt and quench on a learned NEP in LAMMPS, and an anneal on PET-MAD-S 1.6, of which only 4 hot melts are used here, 6 runs (100 atoms): 1,574 to 1,807 s each on 4 vCPUs (AMD EPYC).", "r²SCAN+rVV10 dynamics in the DFT code, for one of a quench's four stages, 16 runs (100 atoms): 273 to 423 s each on one H100.", "r²SCAN+rVV10 relaxation, 4 runs (100 atoms): 67 to 193 s each on 8 vCPUs (AMD EPYC, Intel Xeon).", "r²SCAN optical spectrum and HSE06 levels in the DFT code, 4 runs (100 atoms): 75 to 227 s each on 16 vCPUs (AMD EPYC, Intel Xeon).", "r²SCAN+rVV10 elastic constants in the DFT code, with the ions' moves proposed by the learned potential PET-MAD-S 1.6, 4 runs (100 atoms): 199 to 460 s each on 16 vCPUs (AMD EPYC, Intel Xeon).", "r²SCAN response to a field in the DFT code, 4 runs (100 atoms): 16 to 20 s each on one H100.", "r²SCAN+rVV10 force constants in the DFT code, along moves proposed by the learned potential PET-MAD-S 1.6, 4 runs (100 atoms): 138 to 312 s each on 16 vCPUs (AMD EPYC, Intel Xeon)."]}